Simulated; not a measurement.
{"formula": "RuAl", "space_group": "Pm-3m", "property": "the elastic constants, and the bulk, shear and Young's moduli", "method": {"name": "small strains, starting from the crystal as relaxed in AM05", "program": "VASP 6.6.1", "run_in": "AM05", "as_run": ["VASP strained the relaxed crystal, in AM05."], "in_general": "The cell is strained slightly along each independent direction, its atoms are relaxed, and the elastic constants are read from the stresses, in the ground state's own method and magnetic order. The moduli are Hill's means for a dense polycrystal at 0 K. They say how a perfect crystal gives at first, and nothing of when it yields or breaks. Our DFT code, VASP or ABINIT gives the forces and stresses, and our own scripts fit the constants to them. Outside our DFT code they also relax the atoms, and they correct VASP's stress for its cutoff."}, "notes": ["VASP strained the relaxed crystal, in AM05."], "structure": {"cell": {"a": 2.974}, "sites": [["Ru", "1a", 0, 0, 0], ["Al", "1b", 0.5, 0.5, 0.5]], "relaxed_in": "AM05", "starting_structure": "a measured one from the Crystallography Open Database"}, "values": {"bulk_modulus_in_GPa": 222, "shear_modulus_in_GPa": 117, "Young's_modulus_in_GPa": 298}, "notes_on_the_results": {"notes": ["Elastic constants in GPa (atoms relaxed under strains of about 2%): C₁₁ = 343, C₁₂ = 162, C₄₄ = 139.", "A polycrystal, by Hill's mean: bulk modulus 222 GPa, shear modulus 117 GPa, Young's modulus 298 GPa, Poisson's ratio 0.28."]}, "run_times": {"this_calculation": ["The learned potential PET-OMat, finite-difference Hessian to precondition DFT's relaxation, 2 runs (2 atoms): 1 s each on 4 vCPUs (Intel Xeon).", "VASP, AM05 relaxation in a fixed cell for the elastic constants, 2 runs (2 atoms, 27×27×27 k-mesh, 1 step): 1.8 to 2.4 min each on 16 vCPUs.", "Together these used 67 vCPU-minutes."]}}